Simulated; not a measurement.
{"material": "amorphous Al₀.₅La₀.₅O₁.₂₉N₀.₁₄ on GaN", "family": "amorphous insulators on GaN and silicon carbide", "design": {"channel": "GaN", "host": "Al", "guest": "La", "share": 0.5, "nitrogen": 0.1}, "what": "one periodic stack of amorphous Al₀.₅La₀.₅O₁.₂₉N₀.₁₄ and GaN(0001), with two interfaces", "formula": "Al23Ga120La23H18N128O66", "method": "Quenched from the melt with the learned potential PET-MAD, and partly relaxed in r²SCAN with the channel's inner planes held. The barriers use this stack's line-up, HSE06 edges for the channel, and dielectric-dependent PBE0 edges for the vibrating glass. The channel is two mirrored halves, whose backs are capped with hydrogen and face each other across a gap.", "check_against_measurements": {"summary": "Barriers for holes were compared with 18 photoemission values from three groups, mostly of simple oxides on GaN. A change of insulator within one group's values was 0.63 eV off, against 1.03 eV for predicting no change, but among the metal oxides alone it was hardly better than predicting no change. Barriers for electrons failed the same check (1.6 eV off, no better than no change), and oxynitrides, the interface's own dipole and the other properties are unchecked.", "properties": {"barrier for holes": {"bar": "missed, with an error in a change of 0.63 eV, where 0.5 was allowed and predicting no change gives 1.03", "least_change_taken_as_resolved": "0.65 eV"}}, "failed": {"barrier for electrons": "an error in a change of 1.63 eV, against a bar of 0.50 and 1.60 for predicting no change"}}, "known_limit": "Against 12 measured cases on GaN and SiC, ten of this method's conduction edges were within about 0.8 eV, as often high as low. MgO's was about 3 eV too low, and that of an oxide of Al and Ti 1.5 eV too high. So a change in the barrier for electrons between insulators was no better than predicting none.", "caveats": ["By our own rule, a cell is partly crystallised if its cations' strongest Bragg peak is over half a perfect crystal's. Glassy ones have 0.15 to 0.4 of it, and some lie between.", "The hybrid's gaps of these glasses can miss those of real films by about 2 eV either way. Silica's is 9.9 eV against a measured 8.9 (Afanas'ev and Stesmans, 2000), and MgO's barriers on GaN are 2.3 eV for holes and 0.1 for electrons, against a measured 1.2 and 2.8 (Supardan and colleagues, 2019)."], "against_photoemission": "This very pair wasn't compared. In the check's Al₂O₃ on GaN, the insulator's conduction edge over the channel's valence edge is 0.13 eV above the median of 3 series of measurements (whose values span 0.8 eV), and the barrier for holes is within 0.1 eV of the median of 2 series of measurements (whose values span 0.8 eV). In the check's Al₀.₆₄Ti₀.₃₆O₁.₆₈ on GaN, the insulator's conduction edge over the channel's valence edge is 1.55 eV above one group's measured value, and the barrier for holes is 0.66 eV above one group's measured value. In the check's La₂O₃ on GaN, the barrier for holes is 0.97 eV below one group's measured value. Nitrogen moves the valence edge, and this design may miss by another amount.", "quench_ps": 13.8, "partly_crystallised": false, "strongest_bragg_peak_of_the_cations": 0.199, "barriers_ev": {"electrons": 1.424, "holes": 0.579}, "r2scan_gap_at_one_k_point_ev": 1.784, "largest_force_left_ev_angstrom": 0.074, "structure_from_learned_potential": {"lattice_angstrom": [[9.567, 5.524, 0.0], [-9.567, 5.524, 0.0], [0.0, 0.0, 47.208]], "sites_fractional": [["Ga", 0.0122, 0.5061, 0.5934], ["Ga", 0.1732, 0.8395, 0.5961], ["Ga", 0.0066, 0.9995, 0.5914], ["Ga", 0.1903, 0.3313, 0.5875], ["Ga", 0.3411, 0.6733, 0.5948], ["Ga", 0.3383, 0.1856, 0.5931], ["Ga", 0.4885, 0.4842, 0.594], ["Ga", 0.6645, 0.828, 0.5971], ["Ga", 0.5092, 0.0105, 0.5969], ["Ga", 0.6738, 0.335, 0.5927], ["Ga", 0.8376, 0.6645, 0.6], ["Ga", 0.8462, 0.1752, 0.5952], ["N", 0.1761, 0.6758, 0.5814], ["N", 0.3399, 0.0111, 0.583], ["N", 0.1669, 0.1587, 0.5762], ["N", 0.3411, 0.5119, 0.578], ["N", 0.506, 0.841, 0.5823], ["N", 0.5118, 0.3352, 0.5781], ["N", 0.6651, 0.6598, 0.5842], ["N", 0.8346, 0.9988, 0.583], ["N", 0.6783, 0.1698, 0.581], ["N", 0.8431, 0.5034, 0.581], ["N", 0.0005, 0.8283, 0.5817], ["N", 0.0167, 0.3379, 0.5811], ["Ga", 0.1683, 0.6683, 0.5397], ["Ga", 0.3343, 0.0016, 0.5405], ["Ga", 0.1666, 0.1647, 0.5364], ["Ga", 0.3356, 0.5033, 0.5377], ["Ga", 0.5012, 0.8347, 0.5403], ["Ga", 0.5015, 0.3336, 0.538], ["Ga", 0.6672, 0.6655, 0.5411], ["Ga", 0.8326, 0.9996, 0.5401], ["Ga", 0.6676, 0.1667, 0.5396], ["Ga", 0.8342, 0.5014, 0.5399], ["Ga", 0.9996, 0.8308, 0.54], ["Ga", 0.001, 0.3339, 0.5391], ["N", 0.0, 0.5, 0.5258], ["N", 0.1667, 0.8333, 0.5258], ["N", 0.0, 0.0, 0.5258], ["N", 0.1667, 0.3333, 0.5258], ["N", 0.3333, 0.6667, 0.5258], ["N", 0.3333, 0.1667, 0.5258], ["N", 0.5, 0.5, 0.5258], ["N", 0.6667, 0.8333, 0.5258], ["N", 0.5, 0.0, 0.5258], ["N", 0.6667, 0.3333, 0.5258], ["N", 0.8333, 0.6667, 0.5258], ["N", 0.8333, 0.1667, 0.5258], ["Ga", 0.0, 0.5, 0.4843], ["Ga", 0.1667, 0.8333, 0.4843], ["Ga", 0.0, 0.0, 0.4843], ["Ga", 0.1667, 0.3333, 0.4843], ["Ga", 0.3333, 0.6667, 0.4843], ["Ga", 0.3333, 0.1667, 0.4843], ["Ga", 0.5, 0.5, 0.4843], ["Ga", 0.6667, 0.8333, 0.4843], ["Ga", 0.5, 0.0, 0.4843], ["Ga", 0.6667, 0.3333, 0.4843], ["Ga", 0.8333, 0.6667, 0.4843], ["Ga", 0.8333, 0.1667, 0.4843], ["N", 0.1667, 0.6667, 0.4708], ["N", 0.3333, 1.0, 0.4708], ["N", 0.1667, 0.1667, 0.4708], ["N", 0.3333, 0.5, 0.4708], ["N", 0.5, 0.8333, 0.4708], ["N", 0.5, 0.3333, 0.4708], ["N", 0.6667, 0.6667, 0.4708], ["N", 0.8333, 1.0, 0.4708], ["N", 0.6667, 0.1667, 0.4708], ["N", 0.8333, 0.5, 0.4708], ["N", 0.0, 0.8333, 0.4708], ["N", 1.0, 0.3333, 0.4708], ["Ga", 0.1667, 0.6667, 0.4293], ["Ga", 0.3333, 1.0, 0.4293], ["Ga", 0.1667, 0.1667, 0.4293], ["Ga", 0.3333, 0.5, 0.4293], ["Ga", 0.5, 0.8333, 0.4293], ["Ga", 0.5, 0.3333, 0.4293], ["Ga", 0.6667, 0.6667, 0.4293], ["Ga", 0.8333, 1.0, 0.4293], ["Ga", 0.6667, 0.1667, 0.4293], ["Ga", 0.8333, 0.5, 0.4293], ["Ga", 0.0, 0.8333, 0.4293], ["Ga", 1.0, 0.3333, 0.4293], ["N", 0.0, 0.5, 0.4157], ["N", 0.1667, 0.8333, 0.4157], ["N", 0.0, 0.0, 0.4157], ["N", 0.1667, 0.3333, 0.4157], ["N", 0.3333, 0.6667, 0.4157], ["N", 0.3333, 0.1667, 0.4157], ["N", 0.5, 0.5, 0.4157], ["N", 0.6667, 0.8333, 0.4157], ["N", 0.5, 0.0, 0.4157], ["N", 0.6667, 0.3333, 0.4157], ["N", 0.8333, 0.6667, 0.4157], ["N", 0.8333, 0.1667, 0.4157], ["Ga", 0.0, 0.5, 0.3743], ["Ga", 0.1667, 0.8333, 0.3743], ["Ga", 0.0, 0.0, 0.3743], ["Ga", 0.1667, 0.3333, 0.3743], ["Ga", 0.3333, 0.6667, 0.3743], ["Ga", 0.3333, 0.1667, 0.3743], ["Ga", 0.5, 0.5, 0.3743], ["Ga", 0.6667, 0.8333, 0.3743], ["Ga", 0.5, 0.0, 0.3743], ["Ga", 0.6667, 0.3333, 0.3743], ["Ga", 0.8333, 0.6667, 0.3743], ["Ga", 0.8333, 0.1667, 0.3743], ["N", 0.1667, 0.6667, 0.3607], ["N", 0.3333, 1.0, 0.3607], ["N", 0.1667, 0.1667, 0.3607], ["N", 0.3333, 0.5, 0.3607], ["N", 0.5, 0.8333, 0.3607], ["N", 0.5, 0.3333, 0.3607], ["N", 0.6667, 0.6667, 0.3607], ["N", 0.8333, 1.0, 0.3607], ["N", 0.6667, 0.1667, 0.3607], ["N", 0.8333, 0.5, 0.3607], ["N", 0.0, 0.8333, 0.3607], ["N", 1.0, 0.3333, 0.3607], ["H", 0.3333, 1.0, 0.3391], ["H", 0.1667, 0.1667, 0.3391], ["H", 0.3333, 0.5, 0.3391], ["H", 0.5, 0.8333, 0.3391], ["H", 0.6667, 0.6667, 0.3391], ["H", 0.6667, 0.1667, 0.3391], ["H", 0.8333, 0.5, 0.3391], ["H", 0.0, 0.8333, 0.3391], ["H", 1.0, 0.3333, 0.3391], ["Ga", 0.001, 0.4985, 0.002], ["Ga", 0.1635, 0.8299, 0.0003], ["Ga", 0.9937, 0.9965, 0.9992], ["Ga", 0.1591, 0.3284, 0.0017], ["Ga", 0.3345, 0.6646, 0.0017], ["Ga", 0.3227, 0.1564, 0.0009], ["Ga", 0.4904, 0.4911, 0.0005], ["Ga", 0.6666, 0.8321, 0.0007], ["Ga", 0.4981, 0.9954, 0.0003], ["Ga", 0.6607, 0.3289, 0.9997], ["Ga", 0.836, 0.6649, 1.0], ["Ga", 0.833, 0.1687, 0.9992], ["N", 0.1681, 0.6677, 0.0141], ["N", 0.3303, 0.9949, 0.0132], ["N", 0.1609, 0.1616, 0.0137], ["N", 0.3293, 0.4951, 0.0148], ["N", 0.5003, 0.8309, 0.0146], ["N", 0.4923, 0.3252, 0.0132], ["N", 0.6635, 0.6595, 0.0114], ["N", 0.8323, 0.9998, 0.014], ["N", 0.662, 0.1658, 0.0134], ["N", 0.8285, 0.4952, 0.0131], ["N", 0.9975, 0.8307, 0.0137], ["N", 0.9961, 0.3316, 0.015], ["Ga", 0.1673, 0.6673, 0.0554], ["Ga", 0.3334, 0.9992, 0.0551], ["Ga", 0.1656, 0.1658, 0.0552], ["Ga", 0.3328, 0.4994, 0.0557], ["Ga", 0.5004, 0.8333, 0.0554], ["Ga", 0.4992, 0.3321, 0.055], ["Ga", 0.6664, 0.666, 0.0545], ["Ga", 0.8338, 0.0006, 0.0549], ["Ga", 0.6666, 0.1667, 0.0548], ["Ga", 0.8324, 0.4991, 0.055], ["Ga", 0.9999, 0.8335, 0.0551], ["Ga", 0.9991, 0.3325, 0.0557], ["N", 0.0, 0.5, 0.0686], ["N", 0.1667, 0.8333, 0.0686], ["N", 0.0, 0.0, 0.0686], ["N", 0.1667, 0.3333, 0.0686], ["N", 0.3333, 0.6667, 0.0686], ["N", 0.3333, 0.1667, 0.0686], ["N", 0.5, 0.5, 0.0686], ["N", 0.6667, 0.8333, 0.0686], ["N", 0.5, 0.0, 0.0686], ["N", 0.6667, 0.3333, 0.0686], ["N", 0.8333, 0.6667, 0.0686], ["N", 0.8333, 0.1667, 0.0686], ["Ga", 0.0, 0.5, 0.11], ["Ga", 0.1667, 0.8333, 0.11], ["Ga", 0.0, 0.0, 0.11], ["Ga", 0.1667, 0.3333, 0.11], ["Ga", 0.3333, 0.6667, 0.11], ["Ga", 0.3333, 0.1667, 0.11], ["Ga", 0.5, 0.5, 0.11], ["Ga", 0.6667, 0.8333, 0.11], ["Ga", 0.5, 0.0, 0.11], ["Ga", 0.6667, 0.3333, 0.11], ["Ga", 0.8333, 0.6667, 0.11], ["Ga", 0.8333, 0.1667, 0.11], ["N", 0.1667, 0.6667, 0.1236], ["N", 0.3333, 1.0, 0.1236], ["N", 0.1667, 0.1667, 0.1236], ["N", 0.3333, 0.5, 0.1236], ["N", 0.5, 0.8333, 0.1236], ["N", 0.5, 0.3333, 0.1236], ["N", 0.6667, 0.6667, 0.1236], ["N", 0.8333, 1.0, 0.1236], ["N", 0.6667, 0.1667, 0.1236], ["N", 0.8333, 0.5, 0.1236], ["N", 0.0, 0.8333, 0.1236], ["N", 1.0, 0.3333, 0.1236], ["Ga", 0.1667, 0.6667, 0.165], ["Ga", 0.3333, 1.0, 0.165], ["Ga", 0.1667, 0.1667, 0.165], ["Ga", 0.3333, 0.5, 0.165], ["Ga", 0.5, 0.8333, 0.165], ["Ga", 0.5, 0.3333, 0.165], ["Ga", 0.6667, 0.6667, 0.165], ["Ga", 0.8333, 1.0, 0.165], ["Ga", 0.6667, 0.1667, 0.165], ["Ga", 0.8333, 0.5, 0.165], ["Ga", 0.0, 0.8333, 0.165], ["Ga", 1.0, 0.3333, 0.165], ["N", 0.0, 0.5, 0.1786], ["N", 0.1667, 0.8333, 0.1786], ["N", 0.0, 0.0, 0.1786], ["N", 0.1667, 0.3333, 0.1786], ["N", 0.3333, 0.6667, 0.1786], ["N", 0.3333, 0.1667, 0.1786], ["N", 0.5, 0.5, 0.1786], ["N", 0.6667, 0.8333, 0.1786], ["N", 0.5, 0.0, 0.1786], ["N", 0.6667, 0.3333, 0.1786], ["N", 0.8333, 0.6667, 0.1786], ["N", 0.8333, 0.1667, 0.1786], ["Ga", 0.0, 0.5, 0.2201], ["Ga", 0.1667, 0.8333, 0.2201], ["Ga", 0.0, 0.0, 0.2201], ["Ga", 0.1667, 0.3333, 0.2201], ["Ga", 0.3333, 0.6667, 0.2201], ["Ga", 0.3333, 0.1667, 0.2201], ["Ga", 0.5, 0.5, 0.2201], ["Ga", 0.6667, 0.8333, 0.2201], ["Ga", 0.5, 0.0, 0.2201], ["Ga", 0.6667, 0.3333, 0.2201], ["Ga", 0.8333, 0.6667, 0.2201], ["Ga", 0.8333, 0.1667, 0.2201], ["N", 0.1667, 0.6667, 0.2336], ["N", 0.3333, 1.0, 0.2336], ["N", 0.1667, 0.1667, 0.2336], ["N", 0.3333, 0.5, 0.2336], ["N", 0.5, 0.8333, 0.2336], ["N", 0.5, 0.3333, 0.2336], ["N", 0.6667, 0.6667, 0.2336], ["N", 0.8333, 1.0, 0.2336], ["N", 0.6667, 0.1667, 0.2336], ["N", 0.8333, 0.5, 0.2336], ["N", 0.0, 0.8333, 0.2336], ["N", 1.0, 0.3333, 0.2336], ["H", 0.3333, 1.0, 0.2552], ["H", 0.1667, 0.1667, 0.2552], ["H", 0.3333, 0.5, 0.2552], ["H", 0.5, 0.8333, 0.2552], ["H", 0.6667, 0.6667, 0.2552], ["H", 0.6667, 0.1667, 0.2552], ["H", 0.8333, 0.5, 0.2552], ["H", 0.0, 0.8333, 0.2552], ["H", 1.0, 0.3333, 0.2552], ["N", 0.8485, 0.6482, 0.6403], ["La", 0.189, 0.4129, 0.6466], ["O", 0.4687, 0.9047, 0.8049], ["O", 0.4717, 0.514, 0.8692], ["O", 0.0255, 0.2594, 0.6837], ["O", 0.14, 0.7777, 0.8185], ["O", 0.0201, 0.4353, 0.8036], ["O", 0.5667, 0.3739, 0.7544], ["N", 0.6653, 0.6662, 0.8224], ["O", 0.4726, 0.8935, 0.688], ["O", 0.2701, 0.9133, 0.7131], ["O", 0.6617, 0.5777, 0.9186], ["O", 0.8833, 0.6833, 0.8654], ["Al", 0.3073, 0.4831, 0.9497], ["La", 0.5483, 0.8263, 0.8428], ["La", 0.1525, 0.8067, 0.874], ["O", 0.8691, 0.5072, 0.9179], ["O", 0.3406, 0.6453, 0.6338], ["Al", 0.1781, 0.0032, 0.7059], ["O", 0.5301, 0.04, 0.6347], ["O", 0.0723, 0.9435, 0.9094], ["La", 0.3809, 0.8045, 0.9249], ["O", 0.3574, 0.7539, 0.8718], ["O", 0.2423, 0.0273, 0.8497], ["Al", 0.1451, 0.9769, 0.6506], ["La", 0.0515, 0.0844, 0.866], ["Al", 0.8815, 0.2662, 0.6681], ["La", 0.4972, 0.2135, 0.7871], ["La", 0.8616, 0.9908, 0.6582], ["O", 0.5094, 0.978, 0.9617], ["O", 0.1964, 0.3025, 0.8497], ["Al", 0.5554, 0.4589, 0.8922], ["Al", 0.1269, 0.0442, 0.7587], ["O", 0.949, 0.1415, 0.8224], ["Al", 0.0222, 0.434, 0.7659], ["O", 0.0363, 0.8984, 0.6813], ["O", 0.9456, 0.6284, 0.7117], ["La", 0.227, 0.5055, 0.8692], ["O", 0.8291, 0.645, 0.7665], ["Al", 0.8417, 0.4797, 0.644], ["N", 0.7844, 0.8936, 0.8717], ["La", 0.8476, 0.2717, 0.836], ["O", 0.3518, 0.6481, 0.9633], ["Al", 0.8437, 0.5184, 0.8805], ["O", 0.4447, 0.3954, 0.8058], ["O", 0.8513, 0.4011, 0.6765], ["La", 0.1924, 0.295, 0.8017], ["Al", 0.4913, 0.5244, 0.8324], ["O", 0.1372, 0.6844, 0.9142], ["La", 0.2701, 0.6813, 0.7911], ["O", 0.4743, 0.7266, 0.7648], ["Al", 0.1508, 0.9477, 0.8161], ["La", 0.4869, 0.7054, 0.6734], ["O", 0.5329, 0.1535, 0.6942], ["La", 0.4697, 0.1435, 0.874], ["O", 0.6639, 0.8231, 0.637], ["O", 0.7449, 0.11, 0.682], ["O", 0.055, 0.6121, 0.7632], ["O", 0.6866, 0.8579, 0.962], ["Al", 0.028, 0.6584, 0.9435], ["La", 0.8022, 0.0602, 0.7333], ["O", 0.4443, 0.2978, 0.9097], ["O", 0.6759, 0.349, 0.6316], ["La", 0.6016, 0.5985, 0.7724], ["Al", 0.1499, 0.9844, 0.944], ["N", 0.9621, 0.8988, 0.8214], ["Al", 0.982, 0.7041, 0.7454], ["O", 0.6636, 0.4011, 0.8753], ["O", 0.0038, 0.9805, 0.9606], ["O", 0.8918, 0.2017, 0.634], ["O", 0.1849, 0.8567, 0.6357], ["O", 0.7162, 0.3456, 0.8115], ["Al", 0.4476, 0.2969, 0.9465], ["O", 0.2674, 0.1059, 0.6732], ["O", 0.9979, 0.0879, 0.7683], ["La", 0.4735, 0.3096, 0.6625], ["O", 0.6258, 0.3553, 0.9593], ["Al", 0.7414, 0.5075, 0.9401], ["O", 0.0158, 0.5206, 0.9636], ["O", 0.3526, 0.9771, 0.9027], ["O", 0.2603, 0.488, 0.9149], ["O", 0.2266, 0.5696, 0.6896], ["La", 0.981, 0.3383, 0.9314], ["Al", 0.8139, 0.7808, 0.846], ["La", 0.8043, 0.6908, 0.6863], ["O", 0.9182, 0.1895, 0.8875], ["O", 0.366, 0.4414, 0.6791], ["Al", 0.6763, 0.01, 0.9509], ["O", 0.965, 0.4871, 0.8624], ["Al", 0.5604, 0.9078, 0.7738], ["O", 0.0104, 0.5011, 0.6332], ["La", 0.7203, 0.3594, 0.7217], ["O", 0.0519, 0.0308, 0.6297], ["O", 0.1897, 0.4458, 0.7623], ["La", 0.2085, 0.3671, 0.7166], ["La", 0.8949, 0.5914, 0.8103], ["O", 0.3654, 0.5842, 0.8242], ["O", 0.8633, 0.6593, 0.9592], ["O", 0.6335, 0.4693, 0.6949], ["Al", 0.7537, 0.0354, 0.8845], ["O", 0.0526, 0.8842, 0.7409], ["N", 0.5724, 0.0337, 0.7467], ["La", 0.8153, 0.8325, 0.925], ["O", 0.7323, 0.9438, 0.783], ["O", 0.1523, 0.8323, 0.9596], ["Al", 0.8976, 0.9981, 0.7993], ["O", 0.3083, 0.1367, 0.9594], ["La", 0.1412, 0.705, 0.6778], ["Al", 0.5728, 0.0545, 0.6692], ["O", 0.9012, 0.3074, 0.7432], ["O", 0.6461, 0.0703, 0.8615], ["O", 0.6552, 0.9611, 0.915], ["N", 0.3352, 0.3321, 0.6199], ["N", 0.2394, 0.0859, 0.7894], ["O", 0.7412, 0.8621, 0.7002], ["N", 0.8229, 0.1745, 0.96], ["Al", 0.4523, 0.9928, 0.7164], ["O", 0.2004, 0.1466, 0.7274], ["O", 0.4363, 0.4406, 0.9613], ["O", 0.153, 0.343, 0.9631]]}, "structure_after_r2scan": {"lattice_angstrom": [[9.567, 5.524, 0.0], [-9.567, 5.524, 0.0], [0.0, 0.0, 47.208]], "sites_fractional": [["Ga", 0.01, 0.5065, 0.5935], ["Ga", 0.1711, 0.8406, 0.5965], ["Ga", 0.0041, 0.9999, 0.5916], ["Ga", 0.1899, 0.3315, 0.5878], ["Ga", 0.3395, 0.6734, 0.5943], ["Ga", 0.3366, 0.1853, 0.593], ["Ga", 0.4864, 0.4848, 0.5939], ["Ga", 0.6633, 0.8285, 0.5971], ["Ga", 0.5074, 0.0102, 0.5964], ["Ga", 0.6713, 0.3346, 0.5928], ["Ga", 0.836, 0.6653, 0.5996], ["Ga", 0.8445, 0.176, 0.5953], ["N", 0.1742, 0.6767, 0.5815], ["N", 0.3381, 0.0107, 0.5829], ["N", 0.1652, 0.1583, 0.5762], ["N", 0.3398, 0.5123, 0.5777], ["N", 0.5049, 0.8411, 0.5821], ["N", 0.5097, 0.3353, 0.5781], ["N", 0.6636, 0.6604, 0.5839], ["N", 0.833, 0.9998, 0.5828], ["N", 0.6769, 0.1704, 0.5809], ["N", 0.8408, 0.503, 0.5809], ["N", 0.9995, 0.8296, 0.5816], ["N", 0.016, 0.3385, 0.5813], ["Ga", 0.1681, 0.6686, 0.5399], ["Ga", 0.3339, 0.0015, 0.5406], ["Ga", 0.1664, 0.1647, 0.5366], ["Ga", 0.3354, 0.5032, 0.5376], ["Ga", 0.5012, 0.8348, 0.5403], ["Ga", 0.5014, 0.3337, 0.5381], ["Ga", 0.6668, 0.6655, 0.5412], ["Ga", 0.8323, 0.9997, 0.5403], ["Ga", 0.6676, 0.1669, 0.5397], ["Ga", 0.8339, 0.5013, 0.5399], ["Ga", 0.9995, 0.8311, 0.5402], ["Ga", 0.0012, 0.334, 0.5394], ["N", 0.0, 0.5, 0.5258], ["N", 0.1667, 0.8333, 0.5258], ["N", 0.0, 0.0, 0.5258], ["N", 0.1667, 0.3333, 0.5258], ["N", 0.3333, 0.6667, 0.5258], ["N", 0.3333, 0.1667, 0.5258], ["N", 0.5, 0.5, 0.5258], ["N", 0.6667, 0.8333, 0.5258], ["N", 0.5, 0.0, 0.5258], ["N", 0.6667, 0.3333, 0.5258], ["N", 0.8333, 0.6667, 0.5258], ["N", 0.8333, 0.1667, 0.5258], ["Ga", 0.0, 0.5, 0.4843], ["Ga", 0.1667, 0.8333, 0.4843], ["Ga", 0.0, 0.0, 0.4843], ["Ga", 0.1667, 0.3333, 0.4843], ["Ga", 0.3333, 0.6667, 0.4843], ["Ga", 0.3333, 0.1667, 0.4843], ["Ga", 0.5, 0.5, 0.4843], ["Ga", 0.6667, 0.8333, 0.4843], ["Ga", 0.5, 0.0, 0.4843], ["Ga", 0.6667, 0.3333, 0.4843], ["Ga", 0.8333, 0.6667, 0.4843], ["Ga", 0.8333, 0.1667, 0.4843], ["N", 0.1667, 0.6667, 0.4708], ["N", 0.3333, 1.0, 0.4708], ["N", 0.1667, 0.1667, 0.4708], ["N", 0.3333, 0.5, 0.4708], ["N", 0.5, 0.8333, 0.4708], ["N", 0.5, 0.3333, 0.4708], ["N", 0.6667, 0.6667, 0.4708], ["N", 0.8333, 1.0, 0.4708], ["N", 0.6667, 0.1667, 0.4708], ["N", 0.8333, 0.5, 0.4708], ["N", 0.0, 0.8333, 0.4708], ["N", 1.0, 0.3333, 0.4708], ["Ga", 0.1667, 0.6667, 0.4293], ["Ga", 0.3333, 1.0, 0.4293], ["Ga", 0.1667, 0.1667, 0.4293], ["Ga", 0.3333, 0.5, 0.4293], ["Ga", 0.5, 0.8333, 0.4293], ["Ga", 0.5, 0.3333, 0.4293], ["Ga", 0.6667, 0.6667, 0.4293], ["Ga", 0.8333, 1.0, 0.4293], ["Ga", 0.6667, 0.1667, 0.4293], ["Ga", 0.8333, 0.5, 0.4293], ["Ga", 0.0, 0.8333, 0.4293], ["Ga", 1.0, 0.3333, 0.4293], ["N", 0.0, 0.5, 0.4157], ["N", 0.1667, 0.8333, 0.4157], ["N", 0.0, 0.0, 0.4157], ["N", 0.1667, 0.3333, 0.4157], ["N", 0.3333, 0.6667, 0.4157], ["N", 0.3333, 0.1667, 0.4157], ["N", 0.5, 0.5, 0.4157], ["N", 0.6667, 0.8333, 0.4157], ["N", 0.5, 0.0, 0.4157], ["N", 0.6667, 0.3333, 0.4157], ["N", 0.8333, 0.6667, 0.4157], ["N", 0.8333, 0.1667, 0.4157], ["Ga", 0.0, 0.5, 0.3743], ["Ga", 0.1667, 0.8333, 0.3743], ["Ga", 0.0, 0.0, 0.3743], ["Ga", 0.1667, 0.3333, 0.3743], ["Ga", 0.3333, 0.6667, 0.3743], ["Ga", 0.3333, 0.1667, 0.3743], ["Ga", 0.5, 0.5, 0.3743], ["Ga", 0.6667, 0.8333, 0.3743], ["Ga", 0.5, 0.0, 0.3743], ["Ga", 0.6667, 0.3333, 0.3743], ["Ga", 0.8333, 0.6667, 0.3743], ["Ga", 0.8333, 0.1667, 0.3743], ["N", 0.1667, 0.6667, 0.3607], ["N", 0.3333, 1.0, 0.3607], ["N", 0.1667, 0.1667, 0.3607], ["N", 0.3333, 0.5, 0.3607], ["N", 0.5, 0.8333, 0.3607], ["N", 0.5, 0.3333, 0.3607], ["N", 0.6667, 0.6667, 0.3607], ["N", 0.8333, 1.0, 0.3607], ["N", 0.6667, 0.1667, 0.3607], ["N", 0.8333, 0.5, 0.3607], ["N", 0.0, 0.8333, 0.3607], ["N", 1.0, 0.3333, 0.3607], ["H", 0.3333, 1.0, 0.3391], ["H", 0.1667, 0.1667, 0.3391], ["H", 0.3333, 0.5, 0.3391], ["H", 0.5, 0.8333, 0.3391], ["H", 0.6667, 0.6667, 0.3391], ["H", 0.6667, 0.1667, 0.3391], ["H", 0.8333, 0.5, 0.3391], ["H", 0.0, 0.8333, 0.3391], ["H", 1.0, 0.3333, 0.3391], ["Ga", 0.9985, 0.4988, 0.0019], ["Ga", 0.1609, 0.8296, 0.9996], ["Ga", 0.9962, 0.9974, 0.9972], ["Ga", 0.1577, 0.329, 0.0014], ["Ga", 0.3331, 0.6662, 0.0021], ["Ga", 0.3206, 0.1567, 0.0009], ["Ga", 0.4883, 0.4927, 0.0007], ["Ga", 0.6654, 0.8349, 0.9998], ["Ga", 0.4949, 0.9969, 0.0014], ["Ga", 0.6585, 0.3301, 0.9996], ["Ga", 0.8336, 0.6657, 0.9999], ["Ga", 0.8309, 0.1682, 0.9988], ["N", 0.1658, 0.6679, 0.0141], ["N", 0.3264, 0.9945, 0.0136], ["N", 0.1593, 0.1626, 0.0136], ["N", 0.3274, 0.4961, 0.015], ["N", 0.4997, 0.8323, 0.0148], ["N", 0.4908, 0.3266, 0.0133], ["N", 0.6618, 0.6618, 0.0113], ["N", 0.8337, 0.0001, 0.0133], ["N", 0.6608, 0.1672, 0.0136], ["N", 0.8263, 0.4961, 0.0132], ["N", 0.9961, 0.8309, 0.0134], ["N", 0.9943, 0.332, 0.0148], ["Ga", 0.1669, 0.6675, 0.0552], ["Ga", 0.3324, 0.999, 0.0551], ["Ga", 0.1649, 0.1657, 0.0548], ["Ga", 0.3323, 0.4993, 0.0556], ["Ga", 0.5006, 0.8334, 0.0555], ["Ga", 0.4989, 0.3321, 0.0549], ["Ga", 0.6662, 0.6665, 0.0543], ["Ga", 0.8345, 0.0007, 0.0543], ["Ga", 0.6666, 0.1672, 0.0548], ["Ga", 0.832, 0.4992, 0.0549], ["Ga", 0.9998, 0.8339, 0.0546], ["Ga", 0.9988, 0.3326, 0.0554], ["N", 0.0, 0.5, 0.0686], ["N", 0.1667, 0.8333, 0.0686], ["N", 0.0, 0.0, 0.0686], ["N", 0.1667, 0.3333, 0.0686], ["N", 0.3333, 0.6667, 0.0686], ["N", 0.3333, 0.1667, 0.0686], ["N", 0.5, 0.5, 0.0686], ["N", 0.6667, 0.8333, 0.0686], ["N", 0.5, 0.0, 0.0686], ["N", 0.6667, 0.3333, 0.0686], ["N", 0.8333, 0.6667, 0.0686], ["N", 0.8333, 0.1667, 0.0686], ["Ga", 0.0, 0.5, 0.11], ["Ga", 0.1667, 0.8333, 0.11], ["Ga", 0.0, 0.0, 0.11], ["Ga", 0.1667, 0.3333, 0.11], ["Ga", 0.3333, 0.6667, 0.11], ["Ga", 0.3333, 0.1667, 0.11], ["Ga", 0.5, 0.5, 0.11], ["Ga", 0.6667, 0.8333, 0.11], ["Ga", 0.5, 0.0, 0.11], ["Ga", 0.6667, 0.3333, 0.11], ["Ga", 0.8333, 0.6667, 0.11], ["Ga", 0.8333, 0.1667, 0.11], ["N", 0.1667, 0.6667, 0.1236], ["N", 0.3333, 1.0, 0.1236], ["N", 0.1667, 0.1667, 0.1236], ["N", 0.3333, 0.5, 0.1236], ["N", 0.5, 0.8333, 0.1236], ["N", 0.5, 0.3333, 0.1236], ["N", 0.6667, 0.6667, 0.1236], ["N", 0.8333, 1.0, 0.1236], ["N", 0.6667, 0.1667, 0.1236], ["N", 0.8333, 0.5, 0.1236], ["N", 0.0, 0.8333, 0.1236], ["N", 1.0, 0.3333, 0.1236], ["Ga", 0.1667, 0.6667, 0.165], ["Ga", 0.3333, 1.0, 0.165], ["Ga", 0.1667, 0.1667, 0.165], ["Ga", 0.3333, 0.5, 0.165], ["Ga", 0.5, 0.8333, 0.165], ["Ga", 0.5, 0.3333, 0.165], ["Ga", 0.6667, 0.6667, 0.165], ["Ga", 0.8333, 1.0, 0.165], ["Ga", 0.6667, 0.1667, 0.165], ["Ga", 0.8333, 0.5, 0.165], ["Ga", 0.0, 0.8333, 0.165], ["Ga", 1.0, 0.3333, 0.165], ["N", 0.0, 0.5, 0.1786], ["N", 0.1667, 0.8333, 0.1786], ["N", 0.0, 0.0, 0.1786], ["N", 0.1667, 0.3333, 0.1786], ["N", 0.3333, 0.6667, 0.1786], ["N", 0.3333, 0.1667, 0.1786], ["N", 0.5, 0.5, 0.1786], ["N", 0.6667, 0.8333, 0.1786], ["N", 0.5, 0.0, 0.1786], ["N", 0.6667, 0.3333, 0.1786], ["N", 0.8333, 0.6667, 0.1786], ["N", 0.8333, 0.1667, 0.1786], ["Ga", 0.0, 0.5, 0.2201], ["Ga", 0.1667, 0.8333, 0.2201], ["Ga", 0.0, 0.0, 0.2201], ["Ga", 0.1667, 0.3333, 0.2201], ["Ga", 0.3333, 0.6667, 0.2201], ["Ga", 0.3333, 0.1667, 0.2201], ["Ga", 0.5, 0.5, 0.2201], ["Ga", 0.6667, 0.8333, 0.2201], ["Ga", 0.5, 0.0, 0.2201], ["Ga", 0.6667, 0.3333, 0.2201], ["Ga", 0.8333, 0.6667, 0.2201], ["Ga", 0.8333, 0.1667, 0.2201], ["N", 0.1667, 0.6667, 0.2336], ["N", 0.3333, 1.0, 0.2336], ["N", 0.1667, 0.1667, 0.2336], ["N", 0.3333, 0.5, 0.2336], ["N", 0.5, 0.8333, 0.2336], ["N", 0.5, 0.3333, 0.2336], ["N", 0.6667, 0.6667, 0.2336], ["N", 0.8333, 1.0, 0.2336], ["N", 0.6667, 0.1667, 0.2336], ["N", 0.8333, 0.5, 0.2336], ["N", 0.0, 0.8333, 0.2336], ["N", 1.0, 0.3333, 0.2336], ["H", 0.3333, 1.0, 0.2552], ["H", 0.1667, 0.1667, 0.2552], ["H", 0.3333, 0.5, 0.2552], ["H", 0.5, 0.8333, 0.2552], ["H", 0.6667, 0.6667, 0.2552], ["H", 0.6667, 0.1667, 0.2552], ["H", 0.8333, 0.5, 0.2552], ["H", 0.0, 0.8333, 0.2552], ["H", 1.0, 0.3333, 0.2552], ["N", 0.8445, 0.6486, 0.6396], ["La", 0.1824, 0.4161, 0.6468], ["O", 0.4604, 0.9142, 0.8037], ["O", 0.448, 0.5061, 0.8692], ["O", 0.0173, 0.2629, 0.6841], ["O", 0.1304, 0.7901, 0.8194], ["O", 0.0095, 0.4402, 0.8034], ["O", 0.5636, 0.3933, 0.7556], ["N", 0.6444, 0.6846, 0.824], ["O", 0.4642, 0.8991, 0.6874], ["O", 0.2615, 0.9172, 0.7128], ["O", 0.6493, 0.5784, 0.9178], ["O", 0.8565, 0.6828, 0.8661], ["Al", 0.3038, 0.4885, 0.9496], ["La", 0.5324, 0.8431, 0.8431], ["La", 0.1235, 0.8087, 0.8745], ["O", 0.8555, 0.5093, 0.9177], ["O", 0.3375, 0.6444, 0.633], ["Al", 0.1668, 0.0062, 0.7071], ["O", 0.5245, 0.0372, 0.6341], ["O", 0.0459, 0.9347, 0.9074], ["La", 0.3579, 0.8084, 0.9274], ["O", 0.3436, 0.7884, 0.8738], ["O", 0.2352, 0.0382, 0.8516], ["Al", 0.136, 0.9792, 0.6513], ["La", 0.0293, 0.0919, 0.8655], ["Al", 0.8751, 0.2721, 0.6684], ["La", 0.4847, 0.2397, 0.7899], ["La", 0.8544, 0.997, 0.6589], ["O", 0.4993, 0.9814, 0.963], ["O", 0.1498, 0.3179, 0.8496], ["Al", 0.5379, 0.4578, 0.8919], ["Al", 0.1177, 0.0549, 0.7595], ["O", 0.9142, 0.1361, 0.8214], ["Al", 0.0069, 0.4424, 0.7657], ["O", 0.0261, 0.9013, 0.6817], ["O", 0.9263, 0.6336, 0.7128], ["La", 0.2091, 0.5258, 0.8706], ["O", 0.8221, 0.6713, 0.7681], ["Al", 0.835, 0.48, 0.6438], ["N", 0.771, 0.9045, 0.8736], ["La", 0.8364, 0.2824, 0.837], ["O", 0.3461, 0.6518, 0.9638], ["Al", 0.8226, 0.5187, 0.8806], ["O", 0.4227, 0.4136, 0.8058], ["O", 0.8501, 0.4102, 0.6769], ["La", 0.1659, 0.3068, 0.8019], ["Al", 0.4716, 0.5388, 0.833], ["O", 0.1196, 0.6797, 0.9133], ["La", 0.2547, 0.6925, 0.7911], ["O", 0.4522, 0.7308, 0.7638], ["Al", 0.1417, 0.9603, 0.8177], ["La", 0.4788, 0.7114, 0.6734], ["O", 0.5231, 0.158, 0.6935], ["La", 0.4488, 0.1324, 0.8798], ["O", 0.6626, 0.8231, 0.6369], ["O", 0.7367, 0.1169, 0.6819], ["O", 0.0351, 0.6188, 0.764], ["O", 0.6797, 0.8634, 0.9611], ["Al", 0.0139, 0.6542, 0.9432], ["La", 0.7924, 0.066, 0.7329], ["O", 0.4298, 0.3003, 0.9109], ["O", 0.6705, 0.3466, 0.6317], ["La", 0.5936, 0.6227, 0.7734], ["Al", 0.1646, 0.9834, 0.9395], ["N", 0.9494, 0.9061, 0.8236], ["Al", 0.9668, 0.7148, 0.7459], ["O", 0.6437, 0.3941, 0.8758], ["O", 0.0149, 0.9807, 0.959], ["O", 0.8861, 0.2056, 0.6342], ["O", 0.1775, 0.8607, 0.6359], ["O", 0.7102, 0.3642, 0.8121], ["Al", 0.4401, 0.3, 0.9475], ["O", 0.2563, 0.109, 0.6738], ["O", 0.9837, 0.092, 0.7687], ["La", 0.4619, 0.3107, 0.6626], ["O", 0.6191, 0.3572, 0.9594], ["Al", 0.7286, 0.51, 0.9398], ["O", 0.0057, 0.5193, 0.9636], ["O", 0.3014, 0.9886, 0.9134], ["O", 0.2565, 0.4997, 0.9153], ["O", 0.2162, 0.574, 0.6891], ["La", 0.9738, 0.3386, 0.9317], ["Al", 0.7948, 0.7889, 0.8476], ["La", 0.7907, 0.6926, 0.6846], ["O", 0.8982, 0.1957, 0.889], ["O", 0.3589, 0.4478, 0.6792], ["Al", 0.663, 0.0125, 0.9506], ["O", 0.9523, 0.5024, 0.8619], ["Al", 0.5482, 0.912, 0.7726], ["O", 0.0046, 0.5017, 0.633], ["La", 0.7073, 0.3639, 0.7221], ["O", 0.0433, 0.032, 0.6299], ["O", 0.1742, 0.4551, 0.7617], ["La", 0.1996, 0.3752, 0.7171], ["La", 0.8849, 0.604, 0.8108], ["O", 0.3469, 0.6023, 0.8267], ["O", 0.8538, 0.6591, 0.9591], ["O", 0.6243, 0.4715, 0.6935], ["Al", 0.7343, 0.0426, 0.8859], ["O", 0.0509, 0.8962, 0.741], ["N", 0.5679, 0.0388, 0.7452], ["La", 0.8133, 0.8369, 0.9247], ["O", 0.7159, 0.9299, 0.7804], ["O", 0.1475, 0.8246, 0.9592], ["Al", 0.8791, 0.9952, 0.799], ["O", 0.3075, 0.14, 0.9606], ["La", 0.1248, 0.7044, 0.6784], ["Al", 0.5651, 0.0598, 0.6688], ["O", 0.8877, 0.316, 0.7429], ["O", 0.6318, 0.0829, 0.8621], ["O", 0.623, 0.9735, 0.9148], ["N", 0.3308, 0.3331, 0.6194], ["N", 0.2255, 0.0983, 0.791], ["O", 0.7269, 0.8628, 0.6995], ["N", 0.816, 0.1734, 0.9598], ["Al", 0.4434, 0.9972, 0.7159], ["O", 0.1914, 0.1544, 0.7278], ["O", 0.433, 0.4466, 0.9617], ["O", 0.1508, 0.3464, 0.9629]]}, "definitions": "The barrier for holes is the channel's valence edge less the insulator's, and that for electrons is the insulator's conduction edge less the channel's. By our own rule, the glass's valence edge passes over one filled level for every 20 anions, which in oxides usually puts it 0.2 to 0.7 eV under the highest, and with nitrogen can put it further. Its conduction edge passes over up to as many empty levels that are spread over fewer than ten atoms.", "run_times": ["r²SCAN and HSE06 on the channel's crystal (4 atoms): 11 s on 16 vCPUs (Intel Xeon).", "melt, quench and vibrations of the glass with PET-MAD, 6 runs (107 atoms): 2,384 to 3,358 s each on 4 vCPUs (AMD EPYC).", "r²SCAN relaxation of the glass in the DFT code, 6 runs (107 atoms): 308 to 1,019 s each on 16 vCPUs (AMD EPYC, Intel Xeon).", "levels of the glass in the DFT code, once with HSE06 and twice with dielectric-dependent PBE0, 6 runs (107 atoms): 234 to 487 s each on 16 vCPUs (AMD EPYC, Intel Xeon).", "melt and quench of the insulator on the channel with PET-MAD, 10 runs (288 atoms): 807 to 1,651 s each on 16 vCPUs (AMD EPYC, Intel Xeon).", "r²SCAN relaxation of the stack in the DFT code, 10 runs (378 atoms): 453 to 1,351 s each on 16 vCPUs (AMD EPYC, Intel Xeon)."]}